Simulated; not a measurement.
{"formula": "Fe2P", "space_group": "P-62m", "property": "the elastic constants, and the bulk, shear and Young's moduli", "method": {"name": "small strains, starting from the crystal as relaxed in BLYP", "program": "our DFT code", "run_in": "BLYP", "as_run": ["Our DFT code strained the relaxed crystal, in BLYP."], "in_general": "The cell is strained slightly along each independent direction, its atoms are relaxed, and the elastic constants are read from the stresses, in the ground state's own method and magnetic order. The moduli are Hill's means for a dense polycrystal at 0 K. They say how a perfect crystal gives at first, and nothing of when it yields or breaks. Our DFT code, VASP or ABINIT gives the forces and stresses, and our own scripts fit the constants to them. Outside our DFT code they also relax the atoms, and they correct VASP's stress for its cutoff."}, "notes": ["Our DFT code strained the relaxed crystal, in BLYP."], "values": {"bulk_modulus_in_GPa": 184, "shear_modulus_in_GPa": 75, "Young's_modulus_in_GPa": 198}, "structure": {"cell": {"a": 5.891, "c": 3.5}, "sites": [["Fe", "3f", 0.4084, 0, 0], ["Fe", "3g", 0.7409, 0, 0.5], ["P", "1a", 0, 0, 0], ["P", "2d", "1/3", "2/3", 0.5]], "relaxed_in": "BLYP", "starting_structure": "a measured one from the Crystallography Open Database"}, "notes_on_the_results": {"notes": ["Elastic constants in GPa (atoms relaxed under strains of about 2%, x along a and y in the plane of a and b): C₁₁ = 288, C₁₂ = 130, C₁₃ = 140, C₃₃ = 264, C₄₄ = 77.0.", "A polycrystal, by Hill's mean: bulk modulus 184 GPa, shear modulus 75.0 GPa, Young's modulus 198 GPa, Poisson's ratio 0.32."]}, "run_times": {"this_calculation": ["Our DFT code, BLYP relaxation in a fixed cell for the elastic constants, 5 runs (9 atoms, 2,736 k-points, spin-polarised): from 47 s (3 steps) to 11 min (5 steps) on 16 vCPUs, summing to 22 min."]}}